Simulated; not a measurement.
{"property": "capture of carriers at a defect's level", "host": "tetragonal SrTiO₃", "formula": "SrTiO3", "space_group": "I4/mcm", "defect": "Hg on a site of Ti", "symbol": "Hg_Ti", "level": "(+2/+1)", "series": ["Capture at the levels of Hg_Ti in tetragonal SrTiO₃", "Capture at the (+2/+1) level of Hg_Ti in tetragonal SrTiO₃, alone and with a neighbouring defect", "Capture at the (+2/+1) level of defects on a site of Ti in tetragonal SrTiO₃", "Capture at the (+2/+1) level of Hg on a cation's site, in several hosts"], "method": "Every value is calculated by DFT, and not measured, in our plane-wave PAW DFT code. Each is under its method's name: the screened hybrid HSE06; DD-r²SCAN, which is r²SCAN with a share of 1/ε∞ = 0.177 of unscreened exact exchange; the middle-range hybrid HISS; or plain r²SCAN, whose gap is too narrow. The cell has 130 sites, on r²SCAN's lattice, with one mean-value k-point and smooth cutoffs centred on 510 eV (HSE06 and HISS) and 540 eV (DD-r²SCAN and r²SCAN). Each charge's start came from a search of many sites, shapes and spins in r²SCAN and HSE06. HSE06 relaxed those starts. To find two states that a downhill path joins, one charge's structure is then given the other charge and relaxed. Each method relaxed both states at those spins, and followed each along the line through the minima, with closed shells kept unpolarised. Lower electronic states were searched for at both minima's structures, and not at the other points. The points take a looser SCF tolerance than the default, which moved a test's energy by under 0.2 meV. Where the carrier leaves its orbital on the defect, the difference of the two curves is extended as a straight line. Levels have Kumagai and Oba's correction (Phys. Rev. B 89, 195205), and count from that method's own band edges. The ions beyond the cell are added, as a second vibration that a point charge displaces, to the relaxation energies, Huang–Rhys factors, light, barriers and cross-sections. Cross-sections follow Alkauskas, Yan and Van de Walle (Phys. Rev. B 90, 075202), on each method's anharmonic curves. All take HSE06's electron–phonon coupling with the bands within 26 meV of the edge, uncorrected for the cell's charge, and a point charge's Sommerfeld factor at HSE06's harmonic mean mass. That analysis is by our own code. There is no spin–orbit coupling, dispersion term, vibrational entropy or narrowing of the gap by vibrations.", "lab_check": {"result": "This kind missed most of the marks that were set before it was compared with measurements. Only its levels passed. The figures are HSE06's, mostly for Si, Ge and GaN, and no gate oxide or silicon nitride was checked.", "levels": "Passed in HSE06 and DD-r²SCAN, and missed in the other two. 55 of 57 were found, and missed by 0.13 eV on average (10% of the gap), and by up to 0.67. DD-r²SCAN's missed by 0.13, HISS's by 0.18 and r²SCAN's by 0.28. Differences within a host missed by 0.14 eV, which is 90% of their mean size, though those over 0.2 eV had the right sign in 93% of pairs. The only three in oxides (Ga₂O₃ and ZnO) were all about 0.4 eV too shallow (34 to 71% of their depth). HSE06's gaps of GaN and AlN are 8% too narrow, and the other hybrids' 5 to 16% too wide. Oxides' gaps may be further off.", "relaxation_energies": "Missed. 20 were too large by 0.17 eV on average (53% of the measured mean), as an offset and not a factor, and the other hybrids' were larger still. In GaN about 0.07 eV of that comes from how the measured ones are defined. Changes within a host were good to 28%, and those over 0.1 eV had the right sign in 96% of pairs. Ten phonon energies were 37% too low, largely as they leave out the ions beyond the cell.", "light": "Missed. All 16 energies were too low, by 0.45 eV on average (17%; DD-r²SCAN's missed by 12% and HISS's by 11%) and by up to 1.3 in ZnO, though changes over 0.2 eV within a host all had the right sign. Ten widths in GaN were within 11% on average, but their order was unreliable.", "cross_sections": "Missed badly. 30 of 44 got a value. The 16 that release under three times their relaxation energy were off by a median factor of 10, and by up to 10⁵. The other 14 were off by a median factor of about 6,000, and by up to 10¹⁰ or more, nearly all too low, as were all 7 at attractive centres.", "barriers": "Missed. The cross-sections' own had a value for only 11, which missed by 0.02 eV on average, or as much as their size. Of the 16 classical barriers on the curves, 8 were under 0.1 eV, and the rest were 0.12 to 2.3 eV. So a high barrier or a small cross-section here doesn't show that the real capture is slow."}, "known_error": "A random sample, of 69 levels of 25 defects, was repeated in HSE06 in a cell about twice as large, at one k-point. In gaps over 2 eV the levels moved by 0.3% of the gap on average, the relaxation energies by 1.5% of their mean and the barriers by 5% of theirs. In narrower gaps those were 1.3%, 7% and 27%, the last mostly in a few cases. Cross-sections typically moved under twofold, but at worst by over 10⁵ (in Ge). By the later, fuller set of those repeats, about one in nine distances between the minima, and one in seven Huang–Rhys factors, moved by 10% or more. Searching 26 crossings in all coordinates changed their barriers by about 20% of their mean, and lowered 5 by over 0.1 eV. In a small cell, VASP's HSE06 repeated 172 sums of the two relaxation energies to 0.3% of their mean in the wider gaps, and to 0.5% in the narrower. In one more it ended in another electronic state, and was 55% higher. A barrier that rests on an extended curve is rough. Searching 47 defects again, with three times the random moves, found a state that was over 0.1 eV lower at 5 of their 154 stable charges (3%), all in oxides.", "definitions": "Q is the mass-weighted distance along the straight line from the higher charge's minimum (x = 0) to the lower's (x = 1). A charge's relaxation energy is its energy at the other's structure above its own minimum. Its phonon energy is from the cell's curvature along Q about that minimum, and its Huang–Rhys factor counts the phonons in its relaxation. A barrier on the curves is the least classical energy at which the two states meet, with the carrier at its band's edge. Tunnelling or a crossing off the line can make a real activation energy far lower, and a repulsive centre's field adds to it. Marcus's is (released − λ)²/4λ, for the mean relaxation energy λ, where the two are within twofold. A capture is inverted if it releases more than the final charge's relaxation energy. Light's energies are vertical ones, between the level and that band's edge. They're given where they lie in the gap and both charges keep the carrier on the defect, and don't show that it glows. A width is at half height, for a Gaussian. It takes one vibration along the line for all those in the cell, and so is narrower than they would give wherever soft and stiff ones both take part. A cross-section is for direct capture by many phonons alone, into one final structure, and is the coefficient over √(3kT/m), with the density-of-states mass. It leaves out capture through excited or hydrogen-like states, other vibrations, Auger capture and light, so a real one can be far larger. The carrier is taken to be in its band, though many oxides trap holes by themselves. A host's atom between the sites, with an empty site beside it, has sometimes just swung aside by about 1 Å, with its bonds whole. A small v is a vacancy.", "notes_with_values_in_HSE06_unless_they_name_another_method": ["This host has a very soft polar vibration, so its values depend more than most on the cell and the lattice.", "Some of these results are doubtful; see the notes after them."], "band_gap_eV": {"HSE06": 3.35, "DD-r²SCAN": 3.75, "HISS": 4.06, "r²SCAN": 2.3}, "level_above_valence_band_eV": {"HSE06": 1.12, "DD-r²SCAN": 1.28, "HISS": 1.49, "r²SCAN": 0.63}, "distance_between_the_minima_u½Å": {"HSE06": 1.88, "DD-r²SCAN": 1.77, "HISS": 1.82, "r²SCAN": 1.68}, "longest_move_of_an_atom_Å": {"HSE06": 0.14, "DD-r²SCAN": 0.14, "HISS": 0.15, "r²SCAN": 0.12}, "part_of_each_relaxation_energy_from_ions_beyond_the_cell_eV": 0.31, "states": [{"charge": 2, "net_spin_μB": 0, "structure_in_HSE06": "One O lies between the sites, with 1 O at 1.45 Å, 1 Ti at 1.96 Å and 2 Sr at 2.43 to 2.44 Å. One Hg lies on a 6-fold site of Ti, with 5 O at 1.96 to 2.32 Å. A 6-fold site of O is empty, 1.24 Å from the O and 1.82 Å from the Hg. Those two atoms are 2.75 Å apart.", "relaxation_energy_eV": {"HSE06": 1.09, "DD-r²SCAN": 1.08, "HISS": 1.26, "r²SCAN": 0.84}, "phonon_energy_meV": {"HSE06": 45, "DD-r²SCAN": 47, "HISS": 51, "r²SCAN": 43}, "Huang_Rhys_factor": {"HSE06": 21.0, "DD-r²SCAN": 20.0, "HISS": 22.0, "r²SCAN": 16.0}}, {"charge": 1, "net_spin_μB": 1, "structure_in_HSE06": "One O lies between the sites, with 1 O at 1.46 Å, 1 Ti at 1.96 Å and 2 Sr at 2.42 to 2.44 Å. One Hg lies on a 6-fold site of Ti, with 5 O at 2.05 to 2.31 Å. A 6-fold site of O is empty, 1.24 Å from the O and 1.82 Å from the Hg. Those two atoms are 2.75 Å apart.", "relaxation_energy_eV": {"HSE06": 1.27, "DD-r²SCAN": 1.26, "HISS": 1.42, "r²SCAN": 1.05}, "phonon_energy_meV": {"HSE06": 49, "DD-r²SCAN": 51, "HISS": 54, "r²SCAN": 47}, "Huang_Rhys_factor": {"HSE06": 23.0, "DD-r²SCAN": 22.0, "HISS": 24.0, "r²SCAN": 19.0}}], "electron_capture": {"reaction": "Hg_Ti(+2) + e⁻ → Hg_Ti(+1)", "centre": "attractive", "energy_released_eV": {"HSE06": 2.23, "DD-r²SCAN": 2.47, "HISS": 2.57, "r²SCAN": 1.67}, "barrier_rests_on_an_extended_curve_in": "DD-r²SCAN", "barrier_on_the_curves_eV": {"r²SCAN": 0.08}, "Marcus's_barrier_eV": {"HSE06": 0.23, "DD-r²SCAN": 0.36, "HISS": 0.28, "r²SCAN": 0.14}, "emitted_light_eV": {"HSE06": 0.96, "DD-r²SCAN": 1.21, "HISS": 1.14, "r²SCAN": 0.62}, "its_width_at_0_K_eV": {"HSE06": 0.65, "DD-r²SCAN": 0.66, "HISS": 0.7}, "absorbed_light_that_frees_the_carrier_eV": {"HSE06": 3.32, "DD-r²SCAN": 3.54, "HISS": 3.82}, "doubts_on_the_cross_section": "An attractive centre often captures much faster through its hydrogen-like states.", "direct_multiphonon_cross_section_at_300_K_cm²": {"HSE06": 3.2e-17, "DD-r²SCAN": 3.9e-18, "HISS": 1.1e-17, "r²SCAN": 1.9e-16}, "its_range_among_the_hybrids_in_decades": 0.9, "in_HSE06": {"coupling_eV_per_u½Å": 0.013, "coupling_taken_at": "Hg_Ti(+1)", "Sommerfeld_factor_at_300_K": 1.4, "coefficient_at_300_K_cm³_per_s": 3.7e-10, "cross_section_cm²": {"150 K": 2.7e-17, "450 K": 4.8e-17}, "its_activation_energy_near_300_K_eV": 0.02}}, "hole_capture": {"reaction": "Hg_Ti(+1) + h⁺ → Hg_Ti(+2)", "centre": "repulsive", "energy_released_eV": {"HSE06": 1.12, "DD-r²SCAN": 1.28, "HISS": 1.49, "r²SCAN": 0.63}, "barrier_on_the_curves_eV": {"HSE06": 0.0, "DD-r²SCAN": 0.01, "HISS": 0.01, "r²SCAN": 0.02}, "Marcus's_barrier_eV": {"HSE06": 0.0, "DD-r²SCAN": 0.0, "HISS": 0.0, "r²SCAN": 0.03}, "emitted_light_eV": {"DD-r²SCAN": 0.21, "HISS": 0.24}, "absorbed_light_that_frees_the_carrier_eV": {"HSE06": 2.39, "DD-r²SCAN": 2.54, "HISS": 2.91, "r²SCAN": 1.68}, "doubts_on_the_cross_section": "The coupling along the line is very weak, as it is where symmetry forbids it, so other vibrations, or a band just past the edge, may carry the capture.", "direct_multiphonon_cross_section_at_300_K_cm²": {"HSE06": 1e-17, "DD-r²SCAN": 7.1e-18, "HISS": 6.7e-18, "r²SCAN": 5.5e-18}, "its_range_among_the_hybrids_in_decades": 0.2, "in_HSE06": {"coupling_eV_per_u½Å": 0.001, "coupling_taken_at": "Hg_Ti(+2)", "Sommerfeld_factor_at_300_K": 0.77, "coefficient_at_300_K_cm³_per_s": 6.8e-11, "cross_section_cm²": {"150 K": 1.4e-17, "450 K": 8.2e-18}, "its_activation_energy_near_300_K_eV": -0.01}}, "agreement_between_methods": {"the_level_lies": {"in the gap's lower half": "HSE06, DD-r²SCAN, HISS and r²SCAN"}, "the_lower_barrier_on_the_curves_is": {"the hole's": "HSE06, DD-r²SCAN, HISS and r²SCAN"}, "the_electron's_capture_is": {"inverted": "HSE06, DD-r²SCAN, HISS and r²SCAN"}, "the_hole's_capture_is": {"inverted": "HSE06, DD-r²SCAN and HISS", "not inverted": "r²SCAN"}, "range_of_λ_among_the_hybrids_as_percent_of_its_mean": 14}, "atoms_in_HSE06": {"orbital_that_takes_the_carrier": "By Löwdin's projections at x = 0.5 and one k-point, which can make like atoms differ, it has 23% on Hg1 (mostly d), 15% on O5 (mostly p), 15% on O6 (mostly p), 14% on O3 (mostly p) and 14% on O4 (mostly p), and 6% on the half of the atoms that is furthest from the defect.", "bonds_and_near_distances_that_change_most_Å_from_+2_to_+1": ["Ti3–O5 2.095 → 1.894", "Ti4–O4 2.055 → 1.914", "Ti5–O3 2.079 → 1.945", "Ti2–O6 2.041 → 1.913", "O5–Hg1 1.966 → 2.082", "Ti3–O11 1.854 → 1.959"], "columns": "atom | place at x = 0, in Å from the defect's middle | move to x = 1, in Å | moments at x = 0 and 1, in μB | Bader charges likewise", "nearest_atoms": ["Hg1 | -0.73 1.31 0.00 | 0.01 0.00 0.00 | 0.00 0.27 | 1.52 1.31", "O1 | 0.24 -1.26 0.01 | -0.01 0.00 0.01 | 0.00 0.00 | -0.73 -0.73", "O2 | 0.62 -2.67 0.03 | 0.01 0.00 0.02 | 0.00 0.00 | -0.77 -0.77", "O3 | -0.65 1.26 -1.96 | -0.01 0.06 -0.10 | 0.00 0.15 | -1.16 -1.23", "Ti1 | 2.20 -1.31 0.02 | 0.00 0.02 -0.04 | 0.00 0.00 | 2.34 2.34", "O4 | -0.77 1.32 1.96 | 0.02 -0.01 0.10 | 0.00 0.14 | -1.17 -1.23", "O5 | 0.84 2.50 0.04 | 0.05 0.13 0.01 | 0.00 0.15 | -1.15 -1.21", "O6 | -2.35 0.19 -0.03 | -0.08 -0.05 0.01 | 0.00 0.17 | -1.16 -1.20", "O7 | -2.12 3.17 -0.03 | 0.01 -0.01 0.02 | 0.00 0.00 | -1.26 -1.26", "Sr1 | -0.92 -1.40 2.13 | -0.01 0.00 0.00 | 0.00 0.00 | 1.64 1.63", "Sr2 | -0.91 -1.39 -2.14 | 0.00 0.00 -0.01 | 0.00 0.00 | 1.64 1.63", "O8 | 3.08 0.27 -0.02 | -0.03 0.04 0.01 | 0.00 0.00 | -1.31 -1.32", "O9 | 1.99 -1.29 -1.97 | 0.00 0.01 0.01 | 0.00 0.00 | -1.33 -1.35", "O10 | 2.05 -1.26 1.96 | -0.01 0.02 0.01 | 0.00 0.00 | -1.34 -1.34", "Ti2 | -3.58 -1.44 -0.05 | 0.02 0.03 0.00 | 0.00 0.02 | 2.40 2.40", "Ti3 | 2.04 4.21 -0.05 | -0.02 -0.06 -0.01 | 0.00 0.02 | 2.40 2.40", "Ti4 | -0.79 1.36 4.02 | 0.01 0.01 -0.04 | 0.00 0.02 | 2.40 2.41", "Ti5 | -0.76 1.40 -4.03 | -0.03 -0.04 0.04 | 0.00 0.02 | 2.40 2.40", "O11 | 3.17 5.68 -0.02 | 0.02 0.04 -0.01 | 0.00 0.01 | -1.31 -1.33"]}, "curves_in_HSE06": {"columns": "x | Q in u½Å | the cell's energy in eV above its own minimum, of Hg_Ti(+2) | of Hg_Ti(+1). Brackets mark a point that the curve leaves out, as one charge's electrons are changing their state there or before it, and a dash one that wasn't obtained.", "points": ["-1.58 | -2.97 | 2.627 | –", "-1.20 | -2.25 | 1.423 | –", "-0.81 | -1.52 | 0.619 | (3.084)", "-0.41 | -0.78 | 0.153 | 1.913", "0.00 | 0.00 | 0.000 | 0.959", "0.25 | 0.47 | 0.052 | 0.542", "0.50 | 0.94 | 0.203 | 0.243", "0.75 | 1.41 | 0.447 | 0.062", "1.00 | 1.88 | 0.775 | 0.000", "1.38 | 2.59 | 1.414 | 0.148", "1.76 | 3.30 | (2.120) | 0.616", "2.12 | 3.99 | – | 1.412", "2.51 | 4.71 | – | (2.307)"]}, "host_crystal": {"primitive_cell_Å": ["-5.5178 0.0000 0.0000", "0.0000 -5.5178 0.0000", "2.7589 2.7589 3.9129"], "supercell_matrix": [[-2, 1, 0], [-1, -1, 1], [2, 1, 3]], "nearest_image_Å": 12.3, "means_over_directions_in_r²SCAN": {"optical_permittivity": 5.65, "static_permittivity": 335.0, "mean_longitudinal_optical_phonon_meV": 91}, "masses_of_one_band_and_valley_in_HSE06": {"electron": {"density_of_states": 1.0, "harmonic_mean": 0.59}, "hole": {"density_of_states": 3.2, "harmonic_mean": 1.2}}}, "notes_on_the_results": {"notes_with_values_in_HSE06_unless_they_name_another_method": ["Hg_Ti(+1) is never the lowest charge (a negative U), by at least 0.03 eV: +2 and -2 are equal at 1.09 eV from the valence band's edge.", "When the search's Hg_Ti(+1), which is 0.07 eV above the lowest, was given a hole, it relaxed to a state 0.15 eV above the lowest Hg_Ti(+2).", "In the search for starts, HSE06's perfect cell of this host gained energy by distorting, and a defect's two charges may take unequal parts of that gain."]}, "run_times": ["HSE06 relaxation and search for lower electronic states in our DFT code, 4 runs (130 atoms): 24 to 29 s each on one H100.", "HSE06 in our DFT code: both charges' relaxations, the points of both curves, and the searches for lower electronic states (130 atoms): 171 s on one H100.", "HSE06 relaxation of the perfect supercell, and band edges in the primitive cell, in our DFT code (130 atoms): 22 s on one H100.", "HSE06 electron–phonon couplings with the band edges in our DFT code (130 atoms): 107 s on one H100.", "DD-r²SCAN in our DFT code: both charges' relaxations, the points of both curves, and the searches for lower electronic states (130 atoms): 210 s on one H100.", "DD-r²SCAN relaxation of the perfect supercell, and band edges in the primitive cell, in our DFT code (130 atoms): 32 s on one H100.", "HISS in our DFT code: both charges' relaxations, the points of both curves, and the searches for lower electronic states (130 atoms): 245 s on one H100.", "HISS relaxation of the perfect supercell, and band edges in the primitive cell, in our DFT code (130 atoms): 38 s on one H100.", "r²SCAN in our DFT code: both charges' relaxations, the points of both curves, and the searches for lower electronic states (130 atoms): 831 s on 32 vCPUs (AMD EPYC 9755).", "r²SCAN relaxation of the perfect supercell, and band edges in the primitive cell, in our DFT code (130 atoms): 18 s on 32 vCPUs (Intel Xeon)."]}